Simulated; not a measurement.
{"material": "amorphous As₃₉Ge₉Se₅₂", "nominal_atomic_percent": {"As": 39.0, "Ge": 9.0, "Se": 52.0}, "how_its_cells_were_made": "A learned potential (a NEP) cooled 6 melts of about 100 atoms (starting temperature 1200 K) at 0.7 K/ps, under 0.3 GPa, and another, PET-MAD, annealed them. VASP, in r²SCAN+rVV10 without spin, then relaxed each glass's atoms and volume at 0 K. The melts were cooled under a load, which was chosen to bring six trial glasses near their measured densities. So fast a quench leaves more disorder than a real glass has, and the composition may really crystallise or unmix.", "cell": "Number 5 of 6. One cell's values scatter about the glass's.", "atoms_in_the_cell": {"As": 38, "Ge": 9, "Se": 51}, "structure": {"method": "A learned potential's quench, last relaxed in r²SCAN+rVV10 by our DFT code.", "cubic_cell_side_angstrom": 14.012, "positions_angstrom": {"As": [[5.6, 10.56, 2.08], [3.23, 9.43, 6.57], [13.43, 6.22, 9.61], [8.4, 10.5, 13.97], [5.71, 12.93, 13.63], [1.93, 0.0, 8.82], [6.44, 7.49, 7.23], [0.62, 8.26, 1.04], [1.09, 9.18, 11.18], [5.98, 9.11, 9.04], [10.91, 11.41, 10.33], [9.68, 14.0, 11.89], [8.17, 4.69, 9.58], [11.1, 12.07, 4.03], [8.56, 8.06, 13.97], [3.89, 8.02, 13.25], [10.99, 12.05, 12.76], [7.1, 4.2, 13.24], [8.8, 0.88, 0.05], [5.94, 10.45, 13.61], [8.45, 5.85, 3.13], [1.06, 2.36, 2.99], [12.19, 3.37, 5.26], [0.23, 12.5, 9.92], [5.09, 3.81, 2.17], [13.66, 4.38, 12.9], [8.0, 11.17, 2.37], [7.24, 7.72, 2.08], [8.52, 10.8, 10.7], [12.47, 0.02, 8.98], [4.5, 2.13, 6.57], [12.48, 9.24, 5.65], [2.44, 0.95, 1.49], [12.72, 6.51, 12.01], [12.27, 8.19, 8.67], [10.74, 7.37, 5.46], [1.55, 7.31, 12.84], [3.64, 1.52, 12.14]], "Ge": [[2.55, 5.43, 4.14], [13.08, 13.94, 1.13], [4.82, 6.32, 10.52], [6.96, 0.17, 6.32], [4.05, 12.44, 5.89], [0.42, 6.38, 6.4], [10.73, 3.43, 11.67], [9.36, 2.63, 6.67], [12.52, 12.41, 7.12]], "Se": [[1.57, 1.69, 13.41], [4.75, 12.79, 1.87], [7.55, 3.84, 2.06], [6.67, 1.82, 13.33], [11.47, 3.24, 7.58], [10.72, 7.97, 1.0], [2.75, 10.88, 4.68], [9.17, 2.53, 10.14], [7.64, 13.05, 11.01], [4.74, 5.99, 8.03], [1.85, 4.45, 2.05], [12.42, 10.13, 3.4], [5.26, 8.7, 5.52], [1.64, 7.56, 4.53], [12.53, 5.78, 4.72], [10.41, 5.77, 1.61], [12.76, 13.52, 5.03], [12.97, 2.94, 11.1], [2.44, 2.03, 10.11], [5.59, 0.68, 8.19], [10.47, 5.8, 11.63], [6.1, 4.14, 10.79], [6.34, 2.03, 4.95], [3.99, 11.37, 7.99], [10.29, 7.05, 7.77], [4.94, 5.51, 3.87], [7.46, 3.93, 7.37], [7.87, 10.5, 8.44], [9.99, 2.99, 4.39], [1.45, 7.53, 9.38], [10.86, 10.67, 6.78], [3.07, 8.51, 1.48], [9.22, 0.23, 6.91], [3.01, 0.53, 5.5], [3.39, 9.77, 11.6], [10.98, 13.15, 1.88], [13.0, 2.24, 1.78], [1.81, 5.07, 12.05], [1.12, 13.0, 1.89], [12.91, 13.59, 12.76], [6.35, 12.2, 5.23], [14.0, 10.07, 13.85], [8.51, 9.17, 3.53], [6.92, 7.67, 10.71], [4.91, 4.89, 13.99], [3.84, 13.13, 12.07], [0.48, 11.3, 7.79], [11.56, 9.13, 10.78], [1.72, 4.28, 6.01], [0.15, 1.26, 7.75], [10.22, 2.79, 13.96]]}}, "density": {"method": "The volume that VASP's r²SCAN+rVV10 gave after the learned potential's quench.", "known_error": "It was about 4% under the measured density in 32 chalcogenide glasses and films.", "g_per_cm3": 4.54}, "thermal_conductivity": {"method": "Calculated by the harmonic theory of Allen and Feldman, in r²SCAN+rVV10 without spin, by our plane-wave PAW DFT code. That relaxed the cell's atoms again at its volume, to 0.003 eV/Å, and found its force constants by perturbation theory, at 300 eV and Γ. They were interpolated to 4×4×4 wavevectors, with the long-ranged forces of the Born charges. A mode's diffusivity sums its couplings to the others by the heat flux, and we gave that sum's delta function a Gaussian's standard deviation of 0.41 meV, which is four spacings of the lower half of the modes. The modes have Bose–Einstein statistics, and the structure is frozen at every temperature. Anharmonicity, the long free paths of sound waves, any electrons' heat and a film's interfaces are left out.", "known_error": "It usually reads low, and it failed its check on changes. For about 35 chalcogenide glasses and films at room temperature, it gave a median of about 0.75 of the measured value, and 0.6 to 1.15 for eight in ten. Most bulk selenides read about 0.7, as did Ge₂Sb₂Te₅, the best-measured film, while one laboratory's films and two Te-rich glasses mostly read high. It followed the changes among bulk Ge–Ga–Se glasses, but among like tellurides it did worse than assuming none. Other temperatures are unchecked, and many such glasses soften or crystallise below 600 K.", "at_300_k_w_per_m_k": 0.139, "along_x_y_and_z_at_300_k_w_per_m_k": [0.138, 0.163, 0.117], "by_temperature_w_per_m_k": {"100 K": 0.124, "150 K": 0.132, "200 K": 0.136, "250 K": 0.138, "300 K": 0.139, "400 K": 0.14, "500 K": 0.141, "600 K": 0.141}}, "dielectric_response": {"method": "Perturbation theory in r²SCAN+rVV10 by our DFT code, on one shifted k-point, with the ions' part from the harmonic modes at Γ. One soft mode can dominate that part in a cell.", "known_error": "These weren't checked against measurements, and defect levels in a quenched cell's gap can inflate them. In 99 chalcogenide cells the electronic constant was a median 6% above that of a method in VASP, and the static one 9%. In this cell, the program warned that the k-points may be too few for this response.", "electronic_dielectric_constant": 8.63, "static_dielectric_constant": 11.6, "mean_born_charges_e": {"As": 1.1, "Ge": 2.3, "Se": -1.23}}, "run_times": ["r²SCAN+rVV10 relaxation, perturbation theory with a field and Allen–Feldman sums in our DFT code (98 atoms): 1,015 s on 16 vCPUs (AMD EPYC)."]}